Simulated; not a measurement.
{"formula": "Cu2FeCrO4", "space_group": "P-3m1", "property": "electric field gradients and quadrupole couplings", "method": {"name": "r²SCAN+U (U = 2.5 eV on Fe and 1 eV on Cr)", "program": "dft", "known_error": "In our tests on 74 crystals, none a known magnet or with a U, 83 quadrupole couplings lay typically 10% from the measured ones, but small ones can be far off, and in four salts with nearly degenerate d orbitals Fe's Mössbauer splittings were mostly 1.6 to 3 times too large."}, "notes": ["The gradients are for atoms at rest. Vzz is the tensor's principal value of largest size. A coupling is the size of eQVzz/h, for the isotope's tabulated quadrupole moment Q (Stone, IAEA, INDC(NDS)-0833, 2021). A site's number counts its element's sites in the structure's order.", "The gradients are those of the magnetic state, whose order, uneven filling of the orbitals or slight distortion can give a site a gradient or an asymmetry that the structure's symmetry forbids. Where it makes a site's atoms differ, the largest is given. An NQR line leaves out the hyperfine field of that order, which would split it.", "The remaining notes are on the crystal's structure and ground state.", "r²SCAN binds monovalent Cu in oxides too weakly against divalent Cu and the metal, by about 0.1 eV for each Cu atom in our test against measurement. So it makes Cu₂O unstable against CuO and Cu, though the real one is stable.", "In our tests on oxides, the gap in r²SCAN with a U missed measured ones by 0.5 eV on average, and was about as often too wide as too narrow.", "r²SCAN+U can choose the wrong magnetic order, or give one to a crystal that really has none."], "caution": "The crystal's structure or ground state is in some doubt; see the notes after the results.", "values": {"sites": {"Cu": {"Vzz_1e21_V_per_m2": -8.13, "asymmetry": 0.0, "Vzz_axis": "along c (towards a neighbouring O)", "isotope": "63Cu", "quadrupole_coupling_size_MHz": 43.3, "highest_NQR_line_MHz": 21.6}, "Fe": {"Vzz_1e21_V_per_m2": 2.61, "asymmetry": 0.0}, "Cr": {"Vzz_1e21_V_per_m2": 2.14, "asymmetry": 0.0, "isotope": "53Cr", "quadrupole_coupling_size_MHz": 7.78, "highest_NQR_line_MHz": 3.89}, "O1": {"Vzz_1e21_V_per_m2": 3.39, "asymmetry": 0.0, "isotope": "17O", "quadrupole_coupling_size_MHz": 2.1, "highest_NQR_line_MHz": 0.63}, "O2": {"Vzz_1e21_V_per_m2": 2.37, "asymmetry": 0.0, "isotope": "17O", "quadrupole_coupling_size_MHz": 1.47, "highest_NQR_line_MHz": 0.44}}}, "structure": {"cell": {"a": 3.012, "c": 11.391}, "sites": [["Cu", "2d", "1/3", "2/3", 0.2522], ["Fe", "1a", 0, 0, 0], ["Cr", "1b", 0, 0, 0.5], ["O", "2d", "1/3", "2/3", 0.0918], ["O", "2d", "1/3", "2/3", 0.4132]], "relaxed_in": "r²SCAN+U (U = 2.5 eV on Fe and 1 eV on Cr)", "starting_structure": "a calculated one from the Open Quantum Materials Database"}, "ground_state": {"method": "r²SCAN+U", "program": "dft", "energy_above_hull_meV_per_atom": 8, "magnetic_order": "ferrimagnetic", "kind_of_order_is_decided_in_this_method": false}, "notes_on_the_results": {"notes": ["By Löwdin's projections, Cu's d orbitals hold 9.64 electrons, and dxy + dx²−y² − (dxz + dyz)/2 − dz² is +0.31, with z along the axis of Vzz. These counts move charge from anions to cations, so they compare only between sites with like neighbours, and to about 0.03 electron. A positive imbalance makes Vzz more positive, but uneven p orbitals, which aren't counted, often outweigh it.", "The remaining notes are on the crystal's structure and ground state.", "The magnetic order is undecided, since the lowest states are too close to rank with confidence.", "The gap depends on the order: in r²SCAN+U and on the same k-points, another state, with a net moment of 3.0 μB per formula unit, has a gap that is 0.20 eV wider."]}, "run_times": {"this_property": ["r²SCAN+U single point with electric field gradients (8 atoms, 576 k-points, spin-polarised): 34 s on 4 vCPUs (AMD EPYC).", "r²SCAN+U single point (8 atoms, 576 k-points, spin-polarised): 43 s on 4 vCPUs (AMD EPYC).", "Together these used 5.1 vCPU-minutes."]}}